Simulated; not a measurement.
{"formula": "RaSrO2", "space_group": "R-3m", "property": "spin–orbit splittings at the band edges", "method": {"name": "r²SCAN with spin–orbit coupling", "program": "dft", "known_error": "In our tests on 11 semiconductors with no atom heavier than tellurium, r²SCAN's split-off energies were typically 5% under the measured ones (in Carrier and Wei, arXiv:cond-mat/0403409), while its gaps are usually too narrow, and its spin splittings have had only one test against measurement (Sakano et al., arXiv:1205.3005)."}, "notes": ["The bands, and so the gap, were made self-consistent with spin–orbit coupling, with no atom moved.", "The crystal has an inversion, which with time reversal keeps every level twofold, so no band's spins are split.", "Coordinates of k are in the reciprocal axes of the conventional cell.", "The remaining notes are on the crystal's structure and ground state.", "Nearly all the compounds of Ra from which the hull is built are copies of like elements' compounds, so a missing competing phase is likelier than usual.", "The gap in r²SCAN is typically 20 to 30% too narrow, by our tests.", "With spin–orbit coupling a gap in r²SCAN is usually too narrow, so it needn't be nearer the real one than the gap without."], "structure": {"cell": {"a": 3.834, "c": 19.02}, "sites": [["Ra", "3a", 0, 0, 0], ["Sr", "3b", 0, 0, 0.5], ["O", "6c", 0, 0, 0.2424]], "relaxed_in": "r²SCAN", "starting_structure": "a guess, made by putting other elements into another crystal's structure, with its cell estimated from like compounds, by learned potentials and a fit to DFT's volumes"}, "values": {"r²SCAN_gap_without_the_coupling_eV": 2.92, "r²SCAN_gap_with_the_coupling_eV": 2.81, "valence_top_at": "zone-boundary point k = (0, 0.5, 1)", "conduction_bottom_at": "zone-boundary point k = (0, 0.5, 1)", "valence_split_off_energy_eV": 0.43, "valence_spin_splitting_meV": 0, "valence_spin_splitting_coefficient_α_eV_Å": 0, "conduction_spin_splitting_meV": 0, "conduction_spin_splitting_coefficient_α_eV_Å": 0}, "ground_state": {"method": "r²SCAN", "program": "dft", "energy_above_hull_meV_per_atom": 49, "magnetic_order": "none"}, "notes_on_the_results": {"notes": ["Without the coupling, the valence edge at the zone-boundary point k = (0, 0.5, 1) has three levels within 108 meV. With it, the second pair of levels there lies 107 meV lower than the first, and the third 487 meV lower. That fits one threefold level which the crystal field has split, with a split-off energy of 426 meV, though the levels' orbitals weren't examined.", "Without the coupling, the conduction edge isn't a threefold level that lies clear of the other bands, so it gets no split-off energy."]}, "run_times": {"this_property": ["r²SCAN+SOC single point with band energies (4 atoms, 108 k-points, with a search for the band edges over many further k-points): 48 s on 4 vCPUs (Intel Xeon)."]}}